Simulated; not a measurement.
{"formula": "TmCoGa5", "space_group": "P4/mmm", "property": "surface energy and work function", "of": {"face": "(0 0 1)", "terminations": ["TmGa, with 2 Ga at 2.07 Å beneath it as cut", "2 Ga, with Co at 1.28 Å beneath it as cut"]}, "method": {"name": "r²SCAN on a slab", "program": "our DFT code", "known_error": "In our r²SCAN tests, work functions were 0.2 eV too low on average and up to 0.7 (37 faces of 16 crystals), and five elements' mean surface energies within 21% of measurement; compounds' are untested."}, "notes": ["The surface stress is rough: in our test on one face of a metal, it went from 0.8 to 1.9 N/m with the mesh and the thickness.", "The cut breaks 23.1 Ga–Ga (2.94 Å) and 23.1 Tm–Ga (2.94 Å) bonds per nm², for the two new faces together.", "The slab's two sides differ, so its energy and stress are their means, and any pair of numbers is in the order of the terminations.", "The slab is bare and stoichiometric. A learned potential (PET-OMat) chose its cut and starting positions, from which r²SCAN relaxed it, with its middle held. A reconstruction may have been missed, and no other thickness was tried.", "The remaining notes are on the crystal's structure and ground state.", "Tm is calculated as trivalent, with its 4f electrons held in the core, so their moment and levels are left out. Its PAW file is pslibrary's, regenerated with an added f projector that was set by agreement with VASP."], "structure": {"cell": {"a": 4.158, "c": 6.7}, "sites": [["Tm", "1a", 0, 0, 0], ["Co", "1b", 0, 0, 0.5], ["Ga", "1c", 0.5, 0.5, 0], ["Ga", "4i", 0, 0.5, 0.3096]], "relaxed_in": "r²SCAN", "starting_structure": "a calculated one from the Materials Project", "slab": {"atoms": 14, "thickness_A": 13.4, "surface_cell": {"a": 4.16, "b": 4.16, "gamma": 90.0}}}, "values": {"mean_surface_energy_J_per_m2": 1.21, "work_function_eV": [3.54, 4.2], "mean_tensile_surface_stress_averaged_over_directions_N_per_m": 1.9, "outer_atoms_move_out_from_slab_middle_A": [{"Tm": -0.06, "Ga": -0.15}, {"Ga": 0.03}]}, "ground_state": {"method": "r²SCAN", "program": "our DFT code", "energy_above_hull_meV_per_atom": 0, "magnetic_order_without_4f_moments": "none"}, "run_times": {"this_property": ["The learned potential PET-OMat, first guess at the structure, which DFT may not use (7 atoms): 7 s on 4 vCPUs (Intel Xeon).", "The learned potential PET-OMat, screening and relaxations of candidate slabs, 3 runs (at most 112 atoms): from 36 s (1 face) to 2.8 min (13 faces) on 16 vCPUs, summing to 4.3 min.", "Our DFT code, r²SCAN relaxation in a fixed cell, 4 runs (cell with vacuum): from 18 s (14 atoms, 81 k-points, 4 steps) to 2.1 min (56 atoms, 27 k-points, 6 steps) on 16 vCPUs, summing to 4.5 min.", "Our DFT code, r²SCAN single point, 4 runs: from 32 s (28 atoms, 117 k-points, cell with vacuum) to 60 s (35 atoms, 70 k-points, cell with vacuum) on 16 vCPUs, summing to 3.0 min.", "Our DFT code, r²SCAN single point, 4 runs: from 34 s (7 atoms, 1,690 k-points) to 1.7 min (7 atoms, 2,100 k-points) on 4 vCPUs (Intel Xeon), summing to 4.4 min.", "Together these used 3.4 vCPU-hours.", "These runs were for 4 cuts of its faces together."]}}